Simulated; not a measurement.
{"formula": "Mn(NO3)2", "space_group": "Pa-3", "property": "magnetic ordering temperature, exchange couplings and magnons", "method": {"name": "r²SCAN+U (U = 1.7 eV on Mn) fit to collinear orders' energies, with a classical Monte Carlo", "program": "The DFT code and UppASD 6.0.2", "known_error": "On oxides and fluorides with a U it was mostly too low, and came within a quarter of the measured ordering temperature for 7 of 9 in our first test but only 1 of 11 in a second, where it gave 0.1 to 2 times the measured one, and it was far too high for a ferromagnetic iodide."}, "notes": ["The couplings are from the energies of collinear orders, with the relaxed crystal held. 9 runs were made, in cells of up to 72 atoms. The k-meshes have 16 to 27 points.", "The Curie–Weiss temperature is much rougher than an ordering temperature, and can have the wrong sign where couplings compete.", "A coupling's neighbours are the number of such pairs that an atom of its first site has, on average.", "With the same couplings, quantum spins S would have mean-field and Curie–Weiss temperatures (S + 1)/S times as large as these classical ones.", "With a U the couplings and magnons may still be too strong. Classical spins order too low, which can hide that in the temperature.", "The remaining notes are on the crystal's structure and ground state.", "In our tests on oxides of divalent Mn or Ni, the gap in r²SCAN with a U was mostly too narrow, by up to 1.8 eV.", "r²SCAN+U can choose the wrong magnetic order, or give one to a crystal that really has none."], "caution": "Some of these results are doubtful; see the notes after them.", "values": {"neel_temperature_K": 0.39, "mean_field_temperature_K": 1.1, "curie_weiss_temperature_K": -3.5, "model_keeps_the_order": true, "magnon_bandwidth_meV": 0.23, "mean_spins_with_what_they_induce_μB": {"Mn": 5.0}, "chief_couplings": [{"pair": "Mn–Mn", "distance_Å": 5.42, "neighbours": 12, "spins": "67% opposed", "J_meV": -0.07}, {"pair": "Mn–Mn", "distance_Å": 7.66, "neighbours": 6, "spins": "parallel", "J_meV": 0.0}, {"pair": "Mn–Mn", "distance_Å": 9.39, "neighbours": 12, "spins": "67% opposed", "J_meV": 0.0}]}, "structure": {"cell": {"a": 7.664}, "sites": [["Mn", "4a", 0, 0, 0], ["N", "8c", 0.3268, 0.3268, 0.3268], ["O", "24d", 0.0534, 0.7168, 0.3172]], "relaxed_in": "r²SCAN+U (U = 1.7 eV on Mn)", "starting_structure": "a measured one from the Crystallography Open Database"}, "ground_state": {"method": "r²SCAN+U", "program": "dft", "energy_above_hull_meV_per_atom": 0, "magnetic_order": "antiferromagnetic"}, "notes_on_the_results": {"notes": ["They are fitted to E = −Σ J e·e over pairs of unit vectors, so a positive J favours parallel spins. There are 3 couplings, out to 9.4 Å, which take in those of longer bonds. The fit misses the energies by 0.00 meV per spin, where those energies span 0.60 meV per spin.", "All of one atom's couplings add up to: Mn +0.29 meV. In such a sum each counts as positive where it favours this order. In the model, parallel spins lie 0.60 meV per spin above this order, with the structure held.", "In the model this order is stable against every small turn, so no spiral, canting or other order lies lower.", "Couplings that oppose this order cancel 51% of those that favour it. The Monte Carlo's figure is sensitive to errors in that share.", "The magnons are from linear spin-wave theory without anisotropy, and a softer mode lies below the long waves, so no speed is given for them.", "The remaining notes are on the crystal's structure and ground state.", "Its volume ends 6% larger than in the measured structure from which it began, which is beyond the usual error."]}, "run_times": {"this_property": ["r²SCAN+U single point, 8 runs (spin-polarised): from 7 s (36 atoms, 3×3×3 k-mesh) to 31 s (72 atoms, 18 k-points) on 16 vCPUs, summing to 2.3 min.", "r²SCAN+U single point (36 atoms, 3×3×3 k-mesh, spin-polarised): 15 s on 4 vCPUs (AMD EPYC).", "UppASD, classical Heisenberg Monte Carlo temperature scan with the model's ground state and spin waves (4 spins and 60 couplings per cell, supercells of some thousands of spins): 18 s on 16 vCPUs (Intel Xeon).", "Together these used 43 vCPU-minutes."]}}